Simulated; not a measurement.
{"material": "amorphous Fe₄₄Co₃₆B₂₀", "nominal_atomic_percent": {"B": 20.0, "Co": 36.0, "Fe": 44.0}, "how_its_cells_were_made": "The learned potential PET-OMat-S 1.0 cooled 4 melts of about 100 atoms (starting temperature 2300 to 2900 K) at 64 to 80 K/ps, with its pressure corrected to DFT's, to 45% of their starting temperature, and then to 300 K in a few ps. VASP, in r²SCAN at one k-point, with collinear spin from a ferromagnetic start, then relaxed each glass's atoms and volume at 0 K. So fast a quench leaves more disorder than a real glass has, and the composition may really crystallise or unmix.", "cell": "Number 2 of 4. One cell's values scatter about the glass's.", "atoms_in_the_cell": {"B": 20, "Co": 36, "Fe": 44}, "structure": {"method": "A learned potential's quench, relaxed in r²SCAN by VASP.", "cubic_cell_side_angstrom": 10.077, "positions_angstrom": {"B": [[6.59, 1.91, 1.02], [0.41, 2.61, 4.93], [7.85, 7.0, 7.15], [3.5, 2.04, 3.86], [3.51, 1.87, 6.87], [5.18, 7.29, 5.46], [1.27, 6.67, 1.16], [6.17, 4.31, 7.85], [3.7, 4.62, 1.54], [3.36, 8.03, 8.9], [7.73, 5.03, 0.83], [8.82, 7.11, 4.04], [6.63, 4.79, 3.75], [5.69, 9.6, 2.65], [1.95, 9.47, 4.27], [0.63, 2.54, 1.98], [2.31, 4.74, 6.98], [0.87, 9.52, 2.95], [8.94, 7.75, 9.63], [9.69, 0.26, 6.92]], "Co": [[3.46, 6.12, 8.19], [9.51, 6.19, 8.2], [9.38, 8.5, 7.78], [5.1, 4.92, 9.42], [1.57, 1.42, 3.65], [2.78, 9.08, 0.41], [7.81, 6.04, 2.66], [5.35, 1.57, 3.03], [7.32, 6.03, 9.21], [0.68, 7.91, 4.44], [4.91, 2.99, 0.96], [7.41, 0.51, 2.16], [2.2, 7.99, 2.44], [7.28, 6.38, 5.23], [0.26, 6.18, 2.91], [1.12, 1.47, 6.45], [1.33, 5.18, 8.93], [9.22, 4.2, 9.4], [2.51, 3.19, 5.4], [0.24, 8.42, 1.11], [5.12, 0.37, 0.9], [1.53, 4.68, 1.3], [7.76, 0.27, 7.24], [3.13, 6.44, 0.52], [1.61, 6.78, 6.85], [4.89, 9.45, 8.94], [1.05, 3.82, 3.49], [5.94, 4.5, 5.67], [8.8, 2.18, 5.89], [2.14, 2.78, 8.0], [4.68, 3.88, 3.37], [3.01, 5.83, 2.98], [7.09, 3.52, 2.15], [9.46, 6.2, 0.6], [4.62, 7.95, 2.05], [3.14, 0.54, 5.39]], "Fe": [[4.94, 9.36, 4.59], [9.1, 2.09, 8.26], [7.02, 3.41, 9.6], [8.92, 8.99, 2.93], [7.02, 2.79, 4.39], [6.72, 2.44, 7.05], [3.42, 0.03, 2.69], [5.25, 0.46, 6.93], [6.83, 0.91, 9.27], [9.96, 0.27, 4.76], [8.07, 4.57, 7.14], [1.25, 7.7, 9.07], [2.79, 2.68, 1.99], [8.76, 9.8, 10.05], [3.13, 3.89, 9.74], [8.95, 4.5, 4.46], [5.66, 5.53, 1.53], [7.22, 0.42, 4.7], [0.71, 0.32, 8.88], [9.56, 6.42, 5.93], [3.01, 1.3, 0.05], [3.13, 7.76, 4.65], [5.16, 7.34, 9.79], [5.78, 6.31, 7.33], [5.25, 6.32, 3.74], [0.96, 0.63, 1.29], [6.81, 8.13, 3.66], [4.76, 2.14, 8.67], [1.57, 5.52, 4.89], [4.23, 3.91, 7.22], [0.33, 4.04, 6.73], [7.09, 8.44, 8.68], [2.89, 0.17, 7.96], [3.9, 8.23, 6.88], [8.62, 8.61, 5.54], [4.89, 2.31, 5.34], [8.83, 1.98, 0.77], [3.8, 5.68, 5.68], [9.13, 2.0, 3.3], [1.35, 9.07, 6.46], [6.45, 8.53, 6.37], [0.91, 2.77, 10.0], [7.2, 8.08, 1.1], [9.33, 4.13, 1.86]]}}, "density": {"method": "The volume that VASP's r²SCAN gave after the learned potential's quench.", "known_error": "Against 31 measured amorphous metals it was 3% high on average, and its root-mean-square error in a change was 9%.", "g_per_cm3": 7.78}}